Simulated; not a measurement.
{"formula": "Ti2IrZn2", "space_group": "Cmmm", "property": "a calculation that gave no result", "of": {"calculation": "magnetocrystalline anisotropy", "settings": {"functional": "r2SCAN", "self-consistent": false}}, "method": {"name": "magnetocrystalline anisotropy, for the crystal as relaxed in r²SCAN", "program": "dft"}, "notes": ["The remaining notes are on the crystal's structure and ground state.", "r²SCAN can give a metal moments that are too large, or that the real one lacks, and can choose the wrong order."], "structure": {"cell": {"a": 4.026, "b": 12.959, "c": 2.853}, "sites": [["Ti", "4i", 0, 0.1003, 0], ["Ir", "2c", 0.5, 0, 0.5], ["Zn", "4j", 0, 0.3, 0.5]], "relaxed_in": "r²SCAN", "starting_structure": "a calculated one from the Alexandria database"}, "ground_state": {"method": "r²SCAN", "program": "dft", "energy_above_hull_meV_per_atom": 80, "magnetic_order": "antiferromagnetic"}, "notes_on_the_results": {"notes": ["The anisotropy is not settled, since the spins' response to spin–orbit coupling could not be solved."]}, "run_times": {"this_calculation": ["r²SCAN single point with force-theorem magnetic anisotropy, stopped by an error (10 atoms, 351 k-points, spin-polarised): 38 s on 16 vCPUs (Intel Xeon)."]}}